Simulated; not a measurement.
{"formula": "NH4V(NH3)O(PO4)", "space_group": "P2_1", "property": "Bader charges", "method": {"name": "r²SCAN+U+rVV10 (U = 1 eV on V), with Bader's analysis of the density", "program": "our DFT code", "known_error": "In our tests on over 100 crystals, our DFT code's and VASP's mean charges of an element differed by 0.01 e in the median, and by about 0.3 e at most, in perchlorates, where our DFT code's match a calculation with all the electrons."}, "notes": ["Sites are numbered by element in the order of the structure's list, and are given only where an element's atoms differ by 0.05 e or more.", "A Bader charge is not an oxidation state: in a salt it's usually smaller, and in an alloy it also counts how the atoms share the space.", "Our own script averages the atoms' charges, and gives any maximum of the density on a bond between two like atoms of a non-metal or metalloid to those atoms.", "The remaining notes are on the crystal's structure and ground state.", "r²SCAN+U+rVV10 can choose the wrong magnetic order, or give one to a crystal that really has none.", "A U can give moments to a compound with one d electron that really has none, as it does the metal SrVO₃, and VO₂, whose ions really pair."], "caution": "The crystal's structure or ground state is in some doubt; see the notes after the results.", "structure": {"cell": {"a": 6.727, "b": 4.869, "c": 8.317, "beta": 90.19}, "sites": [["V", "2a", 0.1472, 0, 0.3364], ["P", "2a", 0.1293, 0.0453, 0.7242], ["O", "2a", 0.0323, 0.7182, 0.1894], ["O", "2a", 0.0782, 0.7394, 0.7258], ["O", "2a", 0.1214, 0.1679, 0.5499], ["O", "2a", 0.3282, 0.1426, 0.245], ["O", "2a", 0.3334, 0.0849, 0.7991], ["N", "2a", 0.3333, 0.5652, 0.9837], ["N", "2a", 0.3351, 0.6898, 0.4396], ["H", "2a", 0.2052, 0.5927, 0.0502], ["H", "2a", 0.2608, 0.5191, 0.4774], ["H", "2a", 0.3479, 0.7272, 0.9057], ["H", "2a", 0.3243, 0.3865, 0.9163], ["H", "2a", 0.437, 0.6328, 0.3546], ["H", "2a", 0.4134, 0.7566, 0.5371], ["H", "2a", 0.4522, 0.5568, 0.0611]], "relaxed_in": "r²SCAN+U+rVV10 (U = 1 eV on V)", "starting_structure": "a measured one from the Crystallography Open Database"}, "values": {"mean_charges_e": {"V": 2.12, "P": 3.87, "O": -1.38, "N": -1.2, "H": 0.48}, "charges_of_unlike_sites_e": {"O1": -1.49, "O2": -1.51, "O3": -1.51, "O4": -0.87, "O5": -1.54, "H1": 0.52, "H2": 0.45, "H3": 0.49, "H4": 0.52, "H5": 0.46, "H6": 0.41, "H7": 0.49}, "mean_basin_volumes_Å3": {"V": 7.8, "P": 2.8, "O": 15.8, "N": 14.3, "H": 2.6}}, "ground_state": {"method": "r²SCAN+U+rVV10", "program": "our DFT code", "energy_above_hull_meV_per_atom": 0, "magnetic_order": "ferromagnetic", "kind_of_order_is_decided_in_this_method": false}, "notes_on_the_results": {"notes": ["The remaining notes are on the crystal's structure and ground state.", "The magnetic order is undecided, since the lowest states are too close to rank with confidence."]}, "run_times": {"this_property": ["Our DFT code, r²SCAN+U+rVV10 single point with Bader charges (32 atoms, 168 k-points, spin-polarised): 63 s on 16 vCPUs (AMD EPYC)."]}}